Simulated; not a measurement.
{"material": "amorphous Ge₃₃S₃₁Te₂₉Se₇", "nominal_atomic_percent": {"Ge": 33.0, "S": 31.0, "Se": 7.0, "Te": 29.0}, "how_its_cells_were_made": "A learned potential (a NEP) cooled 6 melts of about 100 atoms (starting temperature 1200 K) at 0.7 K/ps, under 0.3 GPa, and another, PET-MAD, annealed them. VASP, in r²SCAN+rVV10 without spin, then relaxed each glass's atoms and volume at 0 K. The melts were cooled under a load, which was chosen to bring six trial glasses near their measured densities. So fast a quench leaves more disorder than a real glass has, and the composition may really crystallise or unmix.", "cell": "Number 1 of 6. One cell's values scatter about the glass's.", "atoms_in_the_cell": {"Ge": 33, "S": 31, "Se": 7, "Te": 29}, "structure": {"method": "A learned potential's quench, last relaxed in r²SCAN+rVV10 by our DFT code.", "cubic_cell_side_angstrom": 14.389, "positions_angstrom": {"Ge": [[10.58, 6.51, 5.54], [5.96, 5.51, 12.55], [1.75, 14.12, 7.67], [12.17, 6.89, 2.55], [1.61, 10.87, 12.88], [3.89, 11.33, 8.36], [10.71, 14.15, 12.43], [9.29, 13.36, 9.46], [12.12, 8.83, 8.37], [13.32, 8.92, 10.6], [14.01, 5.45, 11.45], [7.91, 3.72, 0.49], [11.21, 1.88, 9.61], [3.03, 1.91, 0.75], [3.85, 8.89, 13.17], [1.56, 2.46, 5.51], [0.09, 2.94, 8.76], [8.33, 0.11, 5.31], [12.4, 5.14, 13.91], [7.41, 12.44, 2.88], [10.57, 2.37, 0.36], [7.14, 11.02, 7.64], [0.54, 13.14, 4.55], [8.19, 2.32, 7.95], [2.69, 9.61, 5.59], [11.08, 10.28, 13.16], [2.62, 3.92, 3.77], [12.71, 9.86, 5.28], [0.87, 6.97, 3.79], [5.1, 10.98, 1.14], [1.92, 13.51, 1.06], [8.82, 9.66, 0.77], [5.22, 3.18, 12.94]], "S": [[10.55, 0.13, 0.24], [12.65, 3.14, 0.49], [3.78, 11.02, 12.33], [9.23, 2.93, 9.8], [14.02, 7.93, 2.03], [3.06, 13.22, 9.24], [5.8, 11.26, 9.51], [9.11, 9.38, 12.84], [3.91, 2.43, 2.73], [0.79, 12.38, 6.65], [11.82, 5.12, 11.73], [0.51, 12.36, 14.13], [8.71, 14.27, 11.45], [3.14, 3.59, 13.71], [6.43, 2.09, 0.08], [1.73, 8.93, 13.93], [0.27, 7.13, 10.14], [6.1, 10.69, 3.29], [12.33, 3.4, 8.42], [0.8, 3.66, 10.77], [1.09, 4.01, 7.11], [0.33, 0.75, 9.07], [12.66, 8.72, 12.71], [11.12, 14.3, 8.55], [11.03, 10.61, 0.94], [9.42, 3.49, 13.21], [0.94, 1.15, 0.96], [11.0, 6.45, 0.69], [0.15, 5.75, 13.59], [3.02, 0.96, 6.35], [5.56, 8.87, 0.16]], "Se": [[12.18, 1.49, 11.71], [4.5, 11.34, 6.08], [1.01, 4.89, 2.4], [2.59, 13.04, 3.31], [9.28, 2.94, 2.26], [11.85, 12.16, 11.86], [2.64, 9.4, 9.04]], "Te": [[9.69, 12.6, 4.19], [4.38, 5.8, 4.38], [11.23, 10.95, 7.16], [12.44, 5.04, 4.37], [10.68, 8.66, 3.91], [13.8, 11.16, 3.32], [10.22, 7.02, 8.11], [6.81, 6.05, 0.58], [7.54, 12.14, 0.32], [8.28, 5.46, 4.89], [4.25, 14.08, 0.15], [3.26, 8.25, 3.21], [3.86, 7.77, 7.35], [13.97, 8.03, 6.68], [5.6, 3.13, 5.35], [3.78, 6.69, 11.79], [6.83, 8.46, 10.38], [9.66, 2.3, 5.82], [13.82, 1.13, 4.72], [4.14, 3.44, 9.34], [0.48, 11.03, 10.5], [7.17, 7.94, 4.45], [9.1, 10.78, 9.63], [7.82, 5.9, 10.76], [5.1, 1.52, 10.96], [6.31, 0.25, 3.73], [6.75, 8.12, 7.47], [7.2, 14.15, 7.8], [6.36, 4.31, 7.74]]}}, "density": {"method": "The volume that VASP's r²SCAN+rVV10 gave after the learned potential's quench.", "known_error": "It was about 4% under the measured density in 32 chalcogenide glasses and films.", "g_per_cm3": 4.26}, "thermal_conductivity": {"method": "Calculated by the harmonic theory of Allen and Feldman, in r²SCAN+rVV10 without spin, by our plane-wave PAW DFT code. That relaxed the cell's atoms again at its volume, to 0.003 eV/Å, and found its force constants by perturbation theory, at 300 eV and Γ. They were interpolated to 4×4×4 wavevectors. The long-ranged forces of the Born charges are left out in this cell, and the levels there are smeared by 0.05 eV. A mode's diffusivity sums its couplings to the others by the heat flux, and we gave that sum's delta function a Gaussian's standard deviation of 0.45 meV, which is four spacings of the lower half of the modes. The modes have Bose–Einstein statistics, and the structure is frozen at every temperature. Anharmonicity, the long free paths of sound waves, any electrons' heat and a film's interfaces are left out.", "known_error": "It usually reads low, and it failed its check on changes. For about 35 chalcogenide glasses and films at room temperature, it gave a median of about 0.75 of the measured value, and 0.6 to 1.15 for eight in ten. Most bulk selenides read about 0.7, as did Ge₂Sb₂Te₅, the best-measured film, while one laboratory's films and two Te-rich glasses mostly read high. It followed the changes among bulk Ge–Ga–Se glasses, but among like tellurides it did worse than assuming none. Other temperatures are unchecked, and many such glasses soften or crystallise below 600 K.", "at_300_k_w_per_m_k": 0.154, "along_x_y_and_z_at_300_k_w_per_m_k": [0.133, 0.167, 0.161], "by_temperature_w_per_m_k": {"100 K": 0.137, "150 K": 0.146, "200 K": 0.15, "250 K": 0.153, "300 K": 0.154, "400 K": 0.155, "500 K": 0.156, "600 K": 0.156}, "notes_on_the_results": {"cautions": ["Its response to a field was very uneven, or off by over 10% by the program's estimate, so it was run again without the field."]}}, "run_times": ["r²SCAN+rVV10 relaxation, perturbation theory with a field and Allen–Feldman sums in our DFT code (100 atoms): 912 s on 16 vCPUs (AMD EPYC).", "r²SCAN+rVV10 relaxation, perturbation theory and Allen–Feldman sums in our DFT code (100 atoms): 775 s on 16 vCPUs (AMD EPYC)."]}